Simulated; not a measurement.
{"formula": "Ce4IrBr5", "space_group": "C2/m", "property": "a calculation that gave no result", "of": {"calculation": "the spins' linear response", "settings": {"transition": "Curie", "functional": "r2SCAN"}}, "method": {"name": "the spins' linear response, for the crystal as relaxed in r²SCAN+U (U = 1 eV on Ce)", "program": "dft"}, "notes": ["The remaining notes are on the crystal's structure and ground state.", "r²SCAN+U can choose the wrong magnetic order, or give one to a crystal that really has none."], "caution": "The crystal's structure or ground state is in some doubt; see the notes after the results.", "structure": {"cell": {"a": 18.79, "b": 4.333, "c": 8.787, "beta": 105.41}, "sites": [["Ce", "4i", 0.1484, 0, 0.0865], ["Ce", "4i", 0.4983, 0, 0.776], ["Ir", "2a", 0, 0, 0], ["Br", "2c", 0, 0, 0.5], ["Br", "4i", 0.3284, 0, 0.6621], ["Br", "4i", 0.3284, 0, 0.1517]], "relaxed_in": "r²SCAN+U (U = 1 eV on Ce)", "starting_structure": "a calculated one from the Open Quantum Materials Database"}, "ground_state": {"method": "r²SCAN+U", "program": "dft", "energy_above_hull_meV_per_atom": 5, "magnetic_order": "ferromagnetic", "kind_of_order_is_decided_in_this_method": false}, "notes_on_the_results": {"notes": ["The calculation in r²SCAN gave no ordering temperature. The response leaves out the U with which the crystal was relaxed. In this calculation the order doesn't hold, since some of its spins turn over or die, so there are no values.", "The remaining notes are on the crystal's structure and ground state.", "The magnetic order is undecided, since the lowest states are too close to rank with confidence.", "The magnetic order is in doubt, since the runs that ranked the orders may have filled the orbitals differently.", "The crystal comes out as a metal with its U, which suits insulators: a U favours moments, and an order of charges or orbitals that would open a gap can be missed.", "The ground state leaves out spin–orbit coupling, which would change its few states at the Fermi level."]}, "run_times": {"this_calculation": ["r²SCAN single point (10 atoms, 60 k-points, spin-polarised, light settings): 3.8 min on 4 vCPUs (Intel Xeon)."]}}